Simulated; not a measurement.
{"series": "A metal's adatom takes a ligand from the terrace and desorbs (the metal and its face: Ir on Ir(111); the atoms of that element that it already has: 3; its other ligands, which are O atoms: 0; the atoms of that element on the cell's terrace: 4)", "what_changes": "the element that it takes", "about": "These values are gathered from the members' own records, and the series may have further members that aren't given here. A pair of members is compared in the methods that have both. The methods disagree on it if two put it in opposite orders, each by more than any stated margin, and it's otherwise too close to tell if one is within that margin. Signs are counted likewise. A percentage is null where the mean size is within the margin. Agreement between methods doesn't show that they're right.", "quantities": [{"quantity": "the barrier to the ligand's uptake, from the lowest earlier minimum, in eV", "methods_and_checks": ["Plane-wave PAW DFT on slabs in the DFT code, with no zero-point terms. A learned potential proposed the structures, r²SCAN+rVV10 converged them, and any other method is a single point on those. This sort of step hasn't been checked against measurements. In a related check of 14 measured bonds of H, O, Cl and I atoms to metals, r²SCAN+rVV10 overbound by a mean 12% (28% in the four with a halogen), where RPBE erred by 5%. RPBE has no dispersion term, so can put a state that dispersion binds, as it does a large adsorbed molecule, far too high. The methods' agreement is therefore also counted without it. Each member's path starts from just one arrangement. So a difference of several tenths of an eV, or as much as a barrier itself, may only reflect the side from which the ligand comes, or a missed path."], "members": [{"member": "F", "note": "Its own record lists a doubt. It counts from a form of the surface 0.20 eV below the prepared one.", "r²SCAN+rVV10": 0.87, "rev-vdW-DF2": 0.89, "RPBE": 0.9}, {"member": "Cl", "note": "Its own record lists a doubt. Its path ends 0.54 eV above the lowest adsorbed product found.", "r²SCAN+rVV10": 0.43, "rev-vdW-DF2": 0.4, "RPBE": 0.49}], "agreement": {"margin": 0.03, "all methods but RPBE": {"on_each_member's_sign": {"agree": 2, "disagree": 0}, "on_each_pair's_order": {"agree": 1, "disagree": 0}}, "all methods": {"on_each_member's_sign": {"agree": 2, "disagree": 0}, "on_each_pair's_order": {"agree": 1, "disagree": 0}}, "rev-vdW-DF2 against r²SCAN+rVV10": {"on_each_member's_sign": {"agree": 2, "disagree": 0}, "on_each_pair's_order": {"agree": 1, "disagree": 0}, "mean_difference": -0.005, "mean_absolute_difference_as_percent_of_the_mean_size": 3.8, "mean_absolute_difference_in_changes_between_members_as_percent_of_their_mean_size": 11.4}, "RPBE against r²SCAN+rVV10": {"on_each_member's_sign": {"agree": 2, "disagree": 0}, "on_each_pair's_order": {"agree": 1, "disagree": 0}, "mean_difference": 0.045, "mean_absolute_difference_as_percent_of_the_mean_size": 6.9, "mean_absolute_difference_in_changes_between_members_as_percent_of_their_mean_size": 6.8}}}, {"quantity": "the reaction energy of the ligand's uptake, to the lowest adsorbed product found, in eV", "methods_and_checks": ["Plane-wave PAW DFT on slabs in the DFT code, with no zero-point terms. A learned potential proposed the structures, r²SCAN+rVV10 converged them, and any other method is a single point on those. This sort of step hasn't been checked against measurements. In a related check of 14 measured bonds of H, O, Cl and I atoms to metals, r²SCAN+rVV10 overbound by a mean 12% (28% in the four with a halogen), where RPBE erred by 5%. RPBE has no dispersion term, so can put a state that dispersion binds, as it does a large adsorbed molecule, far too high. The methods' agreement is therefore also counted without it."], "members": [{"member": "F", "note": "Its own record lists a doubt. It counts from a form of the surface 0.20 eV below the prepared one.", "r²SCAN+rVV10": 0.58, "rev-vdW-DF2": 0.6, "RPBE": 0.65}, {"member": "Cl", "note": "Its own record lists a doubt.", "r²SCAN+rVV10": -0.22, "rev-vdW-DF2": -0.11, "RPBE": 0.18}], "agreement": {"margin": 0.03, "all methods but RPBE": {"on_each_member's_sign": {"agree": 2, "disagree": 0}, "on_each_pair's_order": {"agree": 1, "disagree": 0}}, "all methods": {"on_each_member's_sign": {"agree": 1, "disagree": 1}, "on_each_pair's_order": {"agree": 1, "disagree": 0}}, "rev-vdW-DF2 against r²SCAN+rVV10": {"on_each_member's_sign": {"agree": 2, "disagree": 0}, "on_each_pair's_order": {"agree": 1, "disagree": 0}, "mean_difference": 0.065, "mean_absolute_difference_as_percent_of_the_mean_size": 16.2, "mean_absolute_difference_in_changes_between_members_as_percent_of_their_mean_size": 11.2}, "RPBE against r²SCAN+rVV10": {"on_each_member's_sign": {"agree": 1, "disagree": 1}, "on_each_pair's_order": {"agree": 1, "disagree": 0}, "mean_difference": 0.235, "mean_absolute_difference_as_percent_of_the_mean_size": 58.8, "mean_absolute_difference_in_changes_between_members_as_percent_of_their_mean_size": 41.2}}}, {"quantity": "the desorption energy of the lowest adsorbed product found, in eV", "methods_and_checks": ["Plane-wave PAW DFT on slabs in the DFT code, with no zero-point terms. A learned potential proposed the structures, r²SCAN+rVV10 converged them, and any other method is a single point on those. This sort of step hasn't been checked against measurements. In a related check of 14 measured bonds of H, O, Cl and I atoms to metals, r²SCAN+rVV10 overbound by a mean 12% (28% in the four with a halogen), where RPBE erred by 5%. RPBE has no dispersion term, so can put a state that dispersion binds, as it does a large adsorbed molecule, far too high. The methods' agreement is therefore also counted without it."], "members": [{"member": "F", "note": "Its own record lists a doubt.", "r²SCAN+rVV10": 2.79, "rev-vdW-DF2": 2.41, "RPBE": 0.8}, {"member": "Cl", "note": "Its own record lists a doubt.", "r²SCAN+rVV10": 5.11, "rev-vdW-DF2": 4.59, "RPBE": 2.21}], "agreement": {"margin": 0.03, "all methods but RPBE": {"on_each_member's_sign": {"agree": 2, "disagree": 0}, "on_each_pair's_order": {"agree": 1, "disagree": 0}}, "all methods": {"on_each_member's_sign": {"agree": 2, "disagree": 0}, "on_each_pair's_order": {"agree": 1, "disagree": 0}}, "rev-vdW-DF2 against r²SCAN+rVV10": {"on_each_member's_sign": {"agree": 2, "disagree": 0}, "on_each_pair's_order": {"agree": 1, "disagree": 0}, "mean_difference": -0.45, "mean_absolute_difference_as_percent_of_the_mean_size": 11.4, "mean_absolute_difference_in_changes_between_members_as_percent_of_their_mean_size": 6.0}, "RPBE against r²SCAN+rVV10": {"on_each_member's_sign": {"agree": 2, "disagree": 0}, "on_each_pair's_order": {"agree": 1, "disagree": 0}, "mean_difference": -2.45, "mean_absolute_difference_as_percent_of_the_mean_size": 61.9, "mean_absolute_difference_in_changes_between_members_as_percent_of_their_mean_size": 39.2}}}, {"quantity": "the reaction energy, to the product in the gas, in eV", "methods_and_checks": ["Plane-wave PAW DFT on slabs in the DFT code, with no zero-point terms. A learned potential proposed the structures, r²SCAN+rVV10 converged them, and any other method is a single point on those. This sort of step hasn't been checked against measurements. In a related check of 14 measured bonds of H, O, Cl and I atoms to metals, r²SCAN+rVV10 overbound by a mean 12% (28% in the four with a halogen), where RPBE erred by 5%. RPBE has no dispersion term, so can put a state that dispersion binds, as it does a large adsorbed molecule, far too high. The methods' agreement is therefore also counted without it."], "members": [{"member": "F", "note": "Its own record lists a doubt. It counts from a form of the surface 0.20 eV below the prepared one.", "r²SCAN+rVV10": 3.37, "rev-vdW-DF2": 3.01, "RPBE": 1.45}, {"member": "Cl", "note": "Its own record lists a doubt.", "r²SCAN+rVV10": 4.89, "rev-vdW-DF2": 4.48, "RPBE": 2.39}], "agreement": {"margin": 0.03, "all methods but RPBE": {"on_each_member's_sign": {"agree": 2, "disagree": 0}, "on_each_pair's_order": {"agree": 1, "disagree": 0}}, "all methods": {"on_each_member's_sign": {"agree": 2, "disagree": 0}, "on_each_pair's_order": {"agree": 1, "disagree": 0}}, "rev-vdW-DF2 against r²SCAN+rVV10": {"on_each_member's_sign": {"agree": 2, "disagree": 0}, "on_each_pair's_order": {"agree": 1, "disagree": 0}, "mean_difference": -0.385, "mean_absolute_difference_as_percent_of_the_mean_size": 9.3, "mean_absolute_difference_in_changes_between_members_as_percent_of_their_mean_size": 3.3}, "RPBE against r²SCAN+rVV10": {"on_each_member's_sign": {"agree": 2, "disagree": 0}, "on_each_pair's_order": {"agree": 1, "disagree": 0}, "mean_difference": -2.21, "mean_absolute_difference_as_percent_of_the_mean_size": 53.5, "mean_absolute_difference_in_changes_between_members_as_percent_of_their_mean_size": 38.2}}}]}